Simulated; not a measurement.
{"formula": "SrBi6O4(PO4)4", "space_group": "P-1", "property": "dielectric response", "method": {"name": "r²SCAN perturbation theory, at 0 K", "program": "dft", "known_error": "In our tests of r²SCAN on salts of Pb or Bi, without spin–orbit coupling, the static permittivity was typically 17% from the measured one and up to 68% (12 crystals), and no electronic permittivity under 10 was compared with a measurement."}, "notes": ["The indices and the reflectance, at normal incidence, hold well below the gap and above the vibrations, and the polarisability is by Clausius and Mossotti's relation. A single permittivity is a mean over directions, and the single index and the reflectance follow from the mean electronic permittivity. The principal indices are listed lowest first, and the birefringence is their spread.", "Tensors have x along a and y in the plane of a and b, and a Born tensor is that of the atom at its site's listed position, with a row for each direction of the field. An element's sites are numbered in the structure's order.", "The listed frequencies are harmonic, at Γ and transverse, with each degenerate set given once. Stability away from Γ wasn't calculated.", "The remaining notes are on the crystal's structure and ground state.", "With spin–orbit coupling a gap in r²SCAN is usually too narrow, so it needn't be nearer the real one than the gap without."], "structure": {"cell": {"a": 6.979, "b": 7.625, "c": 9.215, "alpha": 107.25, "beta": 93.22, "gamma": 112.18}, "sites": [["Sr", "1a", 0, 0, 0], ["Bi", "2i", 0.1941, 0.6954, 0.6731], ["Bi", "2i", 0.3322, 0.1262, 0.5102], ["Bi", "2i", 0.4352, 0.7892, 0.0837], ["P", "2i", 0.0475, 0.2684, 0.7581], ["P", "2i", 0.3456, 0.3982, 0.2576], ["O", "2i", 0.0477, 0.7891, 0.4142], ["O", "2i", 0.1228, 0.8269, 0.1556], ["O", "2i", 0.1288, 0.261, 0.2782], ["O", "2i", 0.1493, 0.5005, 0.8333], ["O", "2i", 0.2123, 0.1779, 0.76], ["O", "2i", 0.3226, 0.9057, 0.9011], ["O", "2i", 0.353, 0.3261, 0.0844], ["O", "2i", 0.3737, 0.6196, 0.314], ["O", "2i", 0.4449, 0.9702, 0.6343], ["O", "2i", 0.4805, 0.6218, 0.6457]], "relaxed_in": "r²SCAN", "starting_structure": "a measured one from the Crystallography Open Database"}, "values": {"static_permittivity": 33.8, "electronic_permittivity": 4.16, "ionic_permittivity": 29.7, "refractive_index": 2.04, "principal_refractive_indices": [2.001, 2.054, 2.061], "birefringence": 0.06, "reflectance_below_the_gap": 0.117, "electronic_polarisability_Å3_per_formula_unit": 52.1, "static_permittivity_tensor": [[26.8, 4.7, -7.3], [4.7, 20.0, -5.8], [-7.3, -5.8, 54.6]], "electronic_permittivity_tensor": [[4.1, 0.11, -0.03], [0.11, 4.13, 0.01], [-0.03, 0.01, 4.24]], "born_charges_e": [{"site": "Sr", "mean": 2.61, "tensor": [[2.67, 0.13, 0.09], [0.01, 2.48, -0.01], [0.05, -0.14, 2.7]]}, {"site": "Bi1", "mean": 4.33, "tensor": [[4.77, 0.25, 0.04], [0.35, 4.44, -0.43], [-0.15, -0.45, 3.78]]}, {"site": "Bi2", "mean": 4.37, "tensor": [[4.34, 0.17, -0.45], [0.25, 4.32, -0.06], [-0.2, 0.03, 4.45]]}, {"site": "Bi3", "mean": 4.71, "tensor": [[4.51, -0.13, -0.07], [0.11, 4.04, -0.32], [0.04, -0.16, 5.57]]}, {"site": "P1", "mean": 4.08, "tensor": [[4.41, 0.29, -0.09], [0.1, 4.37, 0.92], [-0.36, 0.03, 3.46]]}, {"site": "P2", "mean": 4.05, "tensor": [[3.76, 0.68, 0.01], [-0.7, 4.46, 0.2], [-0.12, 0.29, 3.93]]}, {"site": "O1", "mean": -2.24, "tensor": [[-1.94, -0.42, -0.73], [-0.3, -2.15, -0.47], [-0.65, -0.31, -2.61]]}, {"site": "O2", "mean": -2.18, "tensor": [[-3.0, -0.67, 0.75], [-0.6, -1.77, 0.49], [0.81, 0.58, -1.77]]}, {"site": "O3", "mean": -2.22, "tensor": [[-3.36, -0.85, 0.26], [-0.48, -1.77, 0.02], [0.23, 0.1, -1.53]]}, {"site": "O4", "mean": -2.26, "tensor": [[-1.17, -0.24, -0.27], [-0.04, -3.61, -0.49], [-0.26, -0.36, -1.99]]}, {"site": "O5", "mean": -2.3, "tensor": [[-3.4, 0.54, 0.43], [0.61, -1.46, 0.1], [0.17, 0.25, -2.04]]}, {"site": "O6", "mean": -2.39, "tensor": [[-1.41, -0.17, -0.53], [-0.21, -2.65, -0.15], [-0.67, 0, -3.11]]}, {"site": "O7", "mean": -2.13, "tensor": [[-1.88, -0.13, 0.95], [0.2, -1.48, -0.24], [0.91, -0.25, -3.02]]}, {"site": "O8", "mean": -2.27, "tensor": [[-1.37, -0.01, -0.22], [0.1, -3.26, -0.7], [-0.18, -0.61, -2.18]]}, {"site": "O9", "mean": -2.61, "tensor": [[-2.37, 0.16, 0.38], [-0.07, -2.73, 0.57], [0.68, 0.47, -2.75]]}, {"site": "O10", "mean": -2.25, "tensor": [[-3.23, 0.46, -0.5], [0.68, -1.98, 0.56], [-0.28, 0.44, -1.54]]}], "infrared_active_frequencies_cm-1": [57, 66, 68, 79, 82, 100, 107, 118, 123, 127, 133, 147, 154, 172, 177, 186, 190, 205, 225, 244, 265, 290, 309, 349, 378, 399, 422, 442, 458, 486, 514, 526, 550, 553, 556, 581, 589, 931, 956, 970, 980, 986, 1008, 1023, 1043], "permittivity_that_each_adds": [8.45, 4.58, 0.75, 1.69, 1.12, 0.18, 3.24, 1.89, 0.45, 0.6, 0.75, 0.51, 0.61, 0.1, 0.87, 0.63, 0.35, 0.16, 0.1, 0.12, 0.06, 0.23, 0.39, 0.25, 0.03, 0.11, 0.08, 0.02, 0.16, 0.15, 0.12, 0.09, 0.06, 0.02, 0.03, 0.05, 0.01, 0.0, 0.01, 0.01, 0.2, 0.13, 0.09, 0.08, 0.1], "other_optical_frequencies_cm-1": [41, 62, 70, 80, 90, 95, 99, 121, 133, 135, 142, 147, 156, 163, 172, 188, 197, 203, 220, 251, 269, 311, 334, 388, 392, 395, 423, 438, 464, 508, 528, 549, 550, 567, 582, 589, 603, 933, 955, 964, 978, 989, 1003, 1017, 1058], "highest_polar_longitudinal_frequency_cm-1": 1116}, "ground_state": {"method": "r²SCAN", "program": "dft", "energy_above_hull_meV_per_atom": 0, "magnetic_order": "none"}, "notes_on_the_results": {"notes": ["Of the 29.7 that the ions add to the mean permittivity, 8.45 comes from the vibration at 57 cm⁻¹ (kinetic energy 73% Bi and 18% O), 4.58 from that at 66 cm⁻¹ (39% Bi, 29% Sr and 29% O) and 3.24 from that at 107 cm⁻¹ (39% O, 28% Bi, 22% Sr and 11% P). The polar vibrations' mean frequency, weighted by what each adds and taken over inverse squares, is 78 cm⁻¹.", "The lowest optical vibration's kinetic energy is 96% Bi, and the highest one's 57% O and 43% P.", "The structure's symmetry forbids piezoelectricity.", "The remaining notes are on the crystal's structure and ground state.", "Without spin–orbit coupling, a wide gap in r²SCAN of an oxide of Bi is typically within about 10% of the measured edge of absorption."]}, "run_times": {"this_property": ["r²SCAN DFPT Γ-point phonons, permittivity and Born charges with their ground state (31 atoms, 24 k-points, further k-points of its own for the field's response): 2.0 min on 16 vCPUs (AMD EPYC)."]}}